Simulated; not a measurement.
{"formula": "SiBrCl", "space_group": "Cc", "property": "Bader charges", "method": {"name": "r²SCAN+rVV10, with Bader's analysis of the density", "program": "our DFT code", "known_error": "In our tests on over 100 crystals, our DFT code's and VASP's mean charges of an element differed by 0.01 e in the median, and by about 0.3 e at most, in perchlorates, where our DFT code's match a calculation with all the electrons."}, "notes": ["A Bader charge is not an oxidation state: in a salt it's usually smaller, and in an alloy it also counts how the atoms share the space.", "Our own script averages the atoms' charges, and gives any maximum of the density on a bond between two like atoms of a non-metal or metalloid to those atoms.", "The remaining notes are on the crystal's structure and ground state.", "The gap of a halide in r²SCAN+rVV10 is typically 25 to 35% too narrow, by our tests."], "structure": {"cell": {"a": 6.947, "b": 14.488, "c": 3.964, "beta": 105.84}, "sites": [["Si", "4a", 0, 0.0438, 0], ["Br", "4a", 0.269, 0.1327, 0.1251], ["Cl", "4a", 0.2442, 0.3778, 0.3797]], "relaxed_in": "r²SCAN+rVV10", "starting_structure": "a calculated one from the Alexandria database"}, "values": {"mean_charges_e": {"Si": 1.43, "Br": -0.67, "Cl": -0.76}, "mean_basin_volumes_Å3": {"Si": 12.9, "Br": 41.8, "Cl": 35.8}}, "ground_state": {"method": "r²SCAN+rVV10", "program": "our DFT code", "energy_above_hull_meV_per_atom": 77, "magnetic_order": "none"}, "notes_on_the_results": {"notes": ["The basins leave out 6% of the cell, where the density is under 0.001 electrons per bohr³."]}, "run_times": {"this_property": ["Our DFT code, r²SCAN+rVV10 single point with Bader charges (6 atoms, 240 k-points): 40 s on 4 vCPUs (Intel Xeon)."]}}